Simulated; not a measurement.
{"formula": "Ni11Ge2Te4", "space_group": "P4mm", "property": "plasma frequency and Fermi velocity", "method": {"name": "r²SCAN+rVV10", "program": "The DFT code and BoltzTraP2 26.3.1", "known_error": "In our tests on 28 metals, its plasma frequencies missed the measured ones by 13% in the median and were mostly too high, most of all in the magnets Fe and FeSn, at 1.7 and 2.6 times the measured."}, "notes": ["BoltzTraP2 interpolated the bands from 220 irreducible k-points. The sums over the Fermi surface are at 300 K, without spin–orbit coupling. The plasma frequency is Drude's, unscreened. All electrons are taken to have one mean free path λ, which isn't calculated. Correlations that make electrons heavier are left out.", "These are the figures of the magnetic order that is given, and can change much with that order."], "caution": "The crystal's structure or ground state is in some doubt; see the notes after the results.", "structure": {"cell": {"a": 3.672, "c": 18.973}, "sites": [["Ni", "1a", 0, 0, 0], ["Ni", "1a", 0, 0, 0.3057], ["Ni", "1b", 0.5, 0.5, 0.4966], ["Ni", "2c", 0.5, 0, 0.0869], ["Ni", "2c", 0.5, 0, 0.409], ["Ni", "2c", 0.5, 0, 0.5834], ["Ni", "2c", 0.5, 0, 0.9133], ["Ge", "1a", 0, 0, 0.4954], ["Ge", "1b", 0.5, 0.5, 0.0001], ["Te", "1a", 0, 0, 0.174], ["Te", "1a", 0, 0, 0.8249], ["Te", "1b", 0.5, 0.5, 0.3152], ["Te", "1b", 0.5, 0.5, 0.6719]], "relaxed_in": "r²SCAN+rVV10", "starting_structure": "a calculated one from the Materials Project"}, "values": {"plasma_frequency_eV": 3.24, "rms_fermi_velocity_1e5_m_per_s": 3.5, "resistivity_times_mean_free_path_1e-16_ohm_m2": 17.8, "lowest_plasma_frequency_eV": 0.95, "highest_plasma_frequency_eV": 3.91, "resistivity_times_mean_free_path_along_best_axis_1e-16_ohm_m2": 12.4, "resistivity_times_mean_free_path_along_worst_axis_1e-16_ohm_m2": 139, "spin_polarisation_of_current_percent": 14}, "ground_state": {"method": "r²SCAN+rVV10", "program": "dft", "energy_above_hull_meV_per_atom": 22, "magnetic_order": "ferrimagnetic", "kind_of_order_is_decided_in_this_method": false}, "notes_on_the_results": {"notes": ["The plasma frequency is 3.91 eV in the ab plane and 0.95 along c, with a root mean square of 3.24.", "The resistivity times λ is 12.4 × 10⁻¹⁶ Ω m² in the ab plane and 139 along c, with a harmonic mean of 17.8.", "The mean plasma frequency is 2.45 eV for the majority spin and 2.12 eV for the minority spin, which add in squares. In these sums the two spins have 0.23 and 0.26 states per eV and atom, with root-mean-square velocities of 3.86 and 3.15 × 10⁵ m/s. With one relaxation time, the current's spin polarisation is 14%, in favour of the majority spin.", "The remaining notes are on the crystal's structure and ground state.", "The magnetic order is undecided, since the lowest states are too close to rank with confidence. DFT often gives a metal weak moments that the real one lacks, so this one's may not be real."]}, "run_times": {"this_property": ["r²SCAN+rVV10 single point with band energies, 5 runs (17 atoms, 392 k-points, spin-polarised): from 64 s (bands at 45 k-points) to 6.0 min (bands at 320 k-points) on 16 vCPUs (Intel Xeon), summing to 16 min.", "BoltzTraP2, band interpolation and Boltzmann transport, 3 runs (17 atoms, 28 bands): from 6 s (45 irreducible k-points) to 10 s (220 irreducible k-points) on 4 vCPUs (AMD EPYC), summing to 22 s.", "Together these used 4.2 vCPU-hours."]}}